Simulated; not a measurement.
{"formula": "HfTi5Pt6", "space_group": "Cmmm", "property": "Bader charges", "method": {"name": "r²SCAN, with Bader's analysis of the density", "program": "our DFT code", "known_error": "In our tests on over 100 crystals, our DFT code's and VASP's mean charges of an element differed by 0.01 e in the median, and by about 0.3 e at most, in perchlorates, where our DFT code's match a calculation with all the electrons."}, "notes": ["Sites are numbered by element in the order of the structure's list, and are given only where an element's atoms differ by 0.05 e or more.", "A Bader charge is not an oxidation state: in a salt it's usually smaller, and in an alloy it also counts how the atoms share the space.", "Our own script averages the atoms' charges, and gives any maximum of the density on a bond between two like atoms of a non-metal or metalloid to those atoms.", "Electrons between the atoms, as in an electride, count as an atom's unless the density has a maximum there.", "The values leave out spin–orbit coupling.", "The remaining notes are on the crystal's structure and ground state.", "r²SCAN can give a metal moments that are too large, or that the real one lacks, and can choose the wrong order."], "structure": {"cell": {"a": 4.019, "b": 12.06, "c": 7.808}, "sites": [["Hf", "2a", 0, 0, 0], ["Ti", "2d", 0, 0, 0.5], ["Ti", "4i", 0, 0.3247, 0], ["Ti", "4j", 0, 0.3339, 0.5], ["Pt", "4l", 0, 0.5, 0.2529], ["Pt", "8n", 0, 0.1674, 0.2544]], "relaxed_in": "r²SCAN", "starting_structure": "a calculated one from the Alexandria database"}, "values": {"mean_charges_e": {"Hf": 1.68, "Ti": 1.38, "Pt": -1.43}, "charges_of_unlike_sites_e": {"Ti1": 1.41, "Ti2": 1.33, "Ti3": 1.42}, "mean_basin_volumes_Å3": {"Hf": 12.6, "Ti": 9.9, "Pt": 21.2}}, "ground_state": {"method": "r²SCAN", "program": "our DFT code", "energy_above_hull_meV_per_atom": 53, "magnetic_order": "ferrimagnetic"}, "run_times": {"this_property": ["Our DFT code, r²SCAN single point with Bader charges (12 atoms, 576 k-points, spin-polarised): 1.8 min on 16 vCPUs (Intel Xeon)."]}}